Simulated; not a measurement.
{"series": "H going under Mo(111)", "what_changes": "the coverage", "about": "These values are gathered from the members' own records, and the series may have further members that aren't given here. A pair of members is compared in the methods that have both. The methods disagree on it if two put it in opposite orders, each by more than any stated margin, and it's otherwise too close to tell if one is within that margin. Signs are counted likewise. A percentage is null where the mean size is within the margin. Agreement between methods doesn't show that they're right.", "quantities": [{"quantity": "the shallow state's energy over that on the face, in eV", "methods_and_checks": ["Plane-wave PAW DFT in VASP 6.6.1, with its usual datasets at 450 eV. rev-vdW-DF2 made the structures, from the proposals of the learned potential PET-MAD. RPBE, BEEF-vdW and r²SCAN+rVV10 are single points on those, with all lengths scaled to each one's own lattice. The face is an ideal one, in a small cell with no other defect, and energies are electronic unless they say otherwise. The shallow zone is the first 2 to 3 Å under the face, and the deep one the next as many. The values are for one atom going under, while any others stay on the face. Our check against measurements, mostly quoted ones, had only lone atoms in pure metals, with no halogen and only two on a lattice site. It added the interstitials' zero-point energies. For the deepest H's energy against the enthalpy of solution in the bulk, in 14 cases (H), rev-vdW-DF2 was off by a mean 0.11 eV (24% of their mean size), and by 21% in the changes between them, which met our mark. The first figure is 42% in RPBE, 52% in BEEF-vdW and 23% in r²SCAN+rVV10. For the face's state against the deepest, beside the enthalpy of segregation, in 15 cases (C, S, Si and H), rev-vdW-DF2 was off by a mean 0.29 eV (23% of their mean size), and by 56% in the changes between them, which missed our mark. The first figure is 25% in RPBE, 25% in BEEF-vdW and 30% in r²SCAN+rVV10. Those on a lattice site were off by 0.70 eV (50%) and 0.75 eV (79%), against measurements that we had marked beforehand as weak. For the barriers against measured ones, most of which are of diffusion in the bulk and were set beside the inner hop's, in 15 cases (C, H, N and O), rev-vdW-DF2 was off by a mean 0.24 eV (18% of their mean size), and by 34% in the changes between them, which missed our mark. The first figure is 17% in RPBE, 19% in BEEF-vdW and 19% in r²SCAN+rVV10."], "members": [{"member": "1.9 on each nm²", "note": "The top before the shallow state may be a magnet, as its test with spin gave no usable energy.", "rev-vdW-DF2": 1.09, "RPBE": 1.1, "BEEF-vdW": 1.15, "r²SCAN+rVV10": 1.15}, {"member": "9.7 on each nm²", "rev-vdW-DF2": 0.94, "RPBE": 0.92, "BEEF-vdW": 0.95, "r²SCAN+rVV10": 0.94}, {"member": "15.5 on each nm²", "note": "The top before the shallow state may be too high, as another route couldn't be settled in DFT. Its proposed saddle didn't converge. The top before the shallow state is mainly a motion of other atoms than the one that goes in, so its prefactors are rough.", "rev-vdW-DF2": 0.73, "RPBE": 0.73, "BEEF-vdW": 0.75, "r²SCAN+rVV10": 0.78}], "agreement": {"margin": 0.05, "all methods": {"on_each_member's_sign": {"agree": 3, "disagree": 0}, "on_each_pair's_order": {"agree": 3, "disagree": 0}}, "RPBE against rev-vdW-DF2": {"on_each_member's_sign": {"agree": 3, "disagree": 0}, "on_each_pair's_order": {"agree": 3, "disagree": 0}, "mean_difference": -0.00333, "mean_absolute_difference_as_percent_of_the_mean_size": 1.1, "mean_absolute_difference_in_changes_between_members_as_percent_of_their_mean_size": 8.3}, "BEEF-vdW against rev-vdW-DF2": {"on_each_member's_sign": {"agree": 3, "disagree": 0}, "on_each_pair's_order": {"agree": 3, "disagree": 0}, "mean_difference": 0.03, "mean_absolute_difference_as_percent_of_the_mean_size": 3.3, "mean_absolute_difference_in_changes_between_members_as_percent_of_their_mean_size": 13.9}, "r²SCAN+rVV10 against rev-vdW-DF2": {"on_each_member's_sign": {"agree": 3, "disagree": 0}, "on_each_pair's_order": {"agree": 3, "disagree": 0}, "mean_difference": 0.0367, "mean_absolute_difference_as_percent_of_the_mean_size": 4.0, "mean_absolute_difference_in_changes_between_members_as_percent_of_their_mean_size": 16.7}}}, {"quantity": "the deep state's energy over that on the face, in eV", "methods_and_checks": ["Plane-wave PAW DFT in VASP 6.6.1, with its usual datasets at 450 eV. rev-vdW-DF2 made the structures, from the proposals of the learned potential PET-MAD. RPBE, BEEF-vdW and r²SCAN+rVV10 are single points on those, with all lengths scaled to each one's own lattice. The face is an ideal one, in a small cell with no other defect, and energies are electronic unless they say otherwise. The shallow zone is the first 2 to 3 Å under the face, and the deep one the next as many. The values are for one atom going under, while any others stay on the face. Our check against measurements, mostly quoted ones, had only lone atoms in pure metals, with no halogen and only two on a lattice site. It added the interstitials' zero-point energies. For the deepest H's energy against the enthalpy of solution in the bulk, in 14 cases (H), rev-vdW-DF2 was off by a mean 0.11 eV (24% of their mean size), and by 21% in the changes between them, which met our mark. The first figure is 42% in RPBE, 52% in BEEF-vdW and 23% in r²SCAN+rVV10. For the face's state against the deepest, beside the enthalpy of segregation, in 15 cases (C, S, Si and H), rev-vdW-DF2 was off by a mean 0.29 eV (23% of their mean size), and by 56% in the changes between them, which missed our mark. The first figure is 25% in RPBE, 25% in BEEF-vdW and 30% in r²SCAN+rVV10. Those on a lattice site were off by 0.70 eV (50%) and 0.75 eV (79%), against measurements that we had marked beforehand as weak. For the barriers against measured ones, most of which are of diffusion in the bulk and were set beside the inner hop's, in 15 cases (C, H, N and O), rev-vdW-DF2 was off by a mean 0.24 eV (18% of their mean size), and by 34% in the changes between them, which missed our mark. The first figure is 17% in RPBE, 19% in BEEF-vdW and 19% in r²SCAN+rVV10."], "members": [{"member": "1.9 on each nm²", "note": "The top before the shallow state may be a magnet, as its test with spin gave no usable energy.", "rev-vdW-DF2": 1.08, "RPBE": 1.07, "BEEF-vdW": 1.11, "r²SCAN+rVV10": 1.12}, {"member": "9.7 on each nm²", "rev-vdW-DF2": 0.95, "RPBE": 0.92, "BEEF-vdW": 0.95, "r²SCAN+rVV10": 0.94}, {"member": "15.5 on each nm²", "note": "The top before the shallow state may be too high, as another route couldn't be settled in DFT. Its proposed saddle didn't converge. The top before the shallow state is mainly a motion of other atoms than the one that goes in, so its prefactors are rough.", "rev-vdW-DF2": 0.81, "RPBE": 0.8, "BEEF-vdW": 0.8, "r²SCAN+rVV10": 0.84}], "agreement": {"margin": 0.05, "all methods": {"on_each_member's_sign": {"agree": 3, "disagree": 0}, "on_each_pair's_order": {"agree": 3, "disagree": 0}}, "RPBE against rev-vdW-DF2": {"on_each_member's_sign": {"agree": 3, "disagree": 0}, "on_each_pair's_order": {"agree": 3, "disagree": 0}, "mean_difference": -0.0167, "mean_absolute_difference_as_percent_of_the_mean_size": 1.8, "mean_absolute_difference_in_changes_between_members_as_percent_of_their_mean_size": 7.4}, "BEEF-vdW against rev-vdW-DF2": {"on_each_member's_sign": {"agree": 3, "disagree": 0}, "on_each_pair's_order": {"agree": 3, "disagree": 0}, "mean_difference": 0.00667, "mean_absolute_difference_as_percent_of_the_mean_size": 1.4, "mean_absolute_difference_in_changes_between_members_as_percent_of_their_mean_size": 14.8}, "r²SCAN+rVV10 against rev-vdW-DF2": {"on_each_member's_sign": {"agree": 3, "disagree": 0}, "on_each_pair's_order": {"agree": 3, "disagree": 0}, "mean_difference": 0.02, "mean_absolute_difference_as_percent_of_the_mean_size": 2.8, "mean_absolute_difference_in_changes_between_members_as_percent_of_their_mean_size": 18.5}}}, {"quantity": "the barrier from the face to the shallow state, in eV", "methods_and_checks": ["Plane-wave PAW DFT in VASP 6.6.1, with its usual datasets at 450 eV. rev-vdW-DF2 made the structures, from the proposals of the learned potential PET-MAD. RPBE, BEEF-vdW and r²SCAN+rVV10 are single points on those, with all lengths scaled to each one's own lattice. The face is an ideal one, in a small cell with no other defect, and energies are electronic unless they say otherwise. The shallow zone is the first 2 to 3 Å under the face, and the deep one the next as many. The values are for one atom going under, while any others stay on the face. Our check against measurements, mostly quoted ones, had only lone atoms in pure metals, with no halogen and only two on a lattice site. It added the interstitials' zero-point energies. For the deepest H's energy against the enthalpy of solution in the bulk, in 14 cases (H), rev-vdW-DF2 was off by a mean 0.11 eV (24% of their mean size), and by 21% in the changes between them, which met our mark. The first figure is 42% in RPBE, 52% in BEEF-vdW and 23% in r²SCAN+rVV10. For the face's state against the deepest, beside the enthalpy of segregation, in 15 cases (C, S, Si and H), rev-vdW-DF2 was off by a mean 0.29 eV (23% of their mean size), and by 56% in the changes between them, which missed our mark. The first figure is 25% in RPBE, 25% in BEEF-vdW and 30% in r²SCAN+rVV10. Those on a lattice site were off by 0.70 eV (50%) and 0.75 eV (79%), against measurements that we had marked beforehand as weak. For the barriers against measured ones, most of which are of diffusion in the bulk and were set beside the inner hop's, in 15 cases (C, H, N and O), rev-vdW-DF2 was off by a mean 0.24 eV (18% of their mean size), and by 34% in the changes between them, which missed our mark. The first figure is 17% in RPBE, 19% in BEEF-vdW and 19% in r²SCAN+rVV10."], "members": [{"member": "1.9 on each nm²", "note": "The top before the shallow state may be a magnet, as its test with spin gave no usable energy.", "rev-vdW-DF2": 1.47, "RPBE": 1.47, "BEEF-vdW": 1.51, "r²SCAN+rVV10": 1.54}, {"member": "9.7 on each nm²", "rev-vdW-DF2": 1.19, "RPBE": 1.18, "BEEF-vdW": 1.2, "r²SCAN+rVV10": 1.24}, {"member": "15.5 on each nm²", "note": "The top before the shallow state may be too high, as another route couldn't be settled in DFT. Its proposed saddle didn't converge. The top before the shallow state is mainly a motion of other atoms than the one that goes in, so its prefactors are rough.", "rev-vdW-DF2": 0.89, "RPBE": 0.88, "BEEF-vdW": 0.87, "r²SCAN+rVV10": 0.93}], "agreement": {"margin": 0.05, "all methods": {"on_each_member's_sign": {"agree": 3, "disagree": 0}, "on_each_pair's_order": {"agree": 3, "disagree": 0}}, "RPBE against rev-vdW-DF2": {"on_each_member's_sign": {"agree": 3, "disagree": 0}, "on_each_pair's_order": {"agree": 3, "disagree": 0}, "mean_difference": -0.00667, "mean_absolute_difference_as_percent_of_the_mean_size": 0.6, "mean_absolute_difference_in_changes_between_members_as_percent_of_their_mean_size": 1.7}, "BEEF-vdW against rev-vdW-DF2": {"on_each_member's_sign": {"agree": 3, "disagree": 0}, "on_each_pair's_order": {"agree": 3, "disagree": 0}, "mean_difference": 0.01, "mean_absolute_difference_as_percent_of_the_mean_size": 2.0, "mean_absolute_difference_in_changes_between_members_as_percent_of_their_mean_size": 10.3}, "r²SCAN+rVV10 against rev-vdW-DF2": {"on_each_member's_sign": {"agree": 3, "disagree": 0}, "on_each_pair's_order": {"agree": 3, "disagree": 0}, "mean_difference": 0.0533, "mean_absolute_difference_as_percent_of_the_mean_size": 4.5, "mean_absolute_difference_in_changes_between_members_as_percent_of_their_mean_size": 5.2}}}, {"quantity": "the barrier from the shallow state to the deep state, in eV", "methods_and_checks": ["Plane-wave PAW DFT in VASP 6.6.1, with its usual datasets at 450 eV. rev-vdW-DF2 made the structures, from the proposals of the learned potential PET-MAD. RPBE, BEEF-vdW and r²SCAN+rVV10 are single points on those, with all lengths scaled to each one's own lattice. The face is an ideal one, in a small cell with no other defect, and energies are electronic unless they say otherwise. The shallow zone is the first 2 to 3 Å under the face, and the deep one the next as many. The values are for one atom going under, while any others stay on the face. Our check against measurements, mostly quoted ones, had only lone atoms in pure metals, with no halogen and only two on a lattice site. It added the interstitials' zero-point energies. For the deepest H's energy against the enthalpy of solution in the bulk, in 14 cases (H), rev-vdW-DF2 was off by a mean 0.11 eV (24% of their mean size), and by 21% in the changes between them, which met our mark. The first figure is 42% in RPBE, 52% in BEEF-vdW and 23% in r²SCAN+rVV10. For the face's state against the deepest, beside the enthalpy of segregation, in 15 cases (C, S, Si and H), rev-vdW-DF2 was off by a mean 0.29 eV (23% of their mean size), and by 56% in the changes between them, which missed our mark. The first figure is 25% in RPBE, 25% in BEEF-vdW and 30% in r²SCAN+rVV10. Those on a lattice site were off by 0.70 eV (50%) and 0.75 eV (79%), against measurements that we had marked beforehand as weak. For the barriers against measured ones, most of which are of diffusion in the bulk and were set beside the inner hop's, in 15 cases (C, H, N and O), rev-vdW-DF2 was off by a mean 0.24 eV (18% of their mean size), and by 34% in the changes between them, which missed our mark. The first figure is 17% in RPBE, 19% in BEEF-vdW and 19% in r²SCAN+rVV10."], "members": [{"member": "1.9 on each nm²", "note": "The top before the shallow state may be a magnet, as its test with spin gave no usable energy.", "rev-vdW-DF2": 0.24, "RPBE": 0.22, "BEEF-vdW": 0.21, "r²SCAN+rVV10": 0.24}, {"member": "9.7 on each nm²", "rev-vdW-DF2": 0.18, "RPBE": 0.18, "BEEF-vdW": 0.17, "r²SCAN+rVV10": 0.18}, {"member": "15.5 on each nm²", "note": "The top before the shallow state may be too high, as another route couldn't be settled in DFT. Its proposed saddle didn't converge. The top before the shallow state is mainly a motion of other atoms than the one that goes in, so its prefactors are rough.", "rev-vdW-DF2": 0.32, "RPBE": 0.31, "BEEF-vdW": 0.3, "r²SCAN+rVV10": 0.33}], "agreement": {"margin": 0.05, "all methods": {"on_each_member's_sign": {"agree": 3, "disagree": 0}, "on_each_pair's_order": {"agree": 2, "disagree": 0, "too_close_to_tell": 1}}, "RPBE against rev-vdW-DF2": {"on_each_member's_sign": {"agree": 3, "disagree": 0}, "on_each_pair's_order": {"agree": 2, "disagree": 0, "too_close_to_tell": 1}, "mean_difference": -0.01, "mean_absolute_difference_as_percent_of_the_mean_size": 4.1, "mean_absolute_difference_in_changes_between_members_as_percent_of_their_mean_size": 14.3}, "BEEF-vdW against rev-vdW-DF2": {"on_each_member's_sign": {"agree": 3, "disagree": 0}, "on_each_pair's_order": {"agree": 2, "disagree": 0, "too_close_to_tell": 1}, "mean_difference": -0.02, "mean_absolute_difference_as_percent_of_the_mean_size": 8.1, "mean_absolute_difference_in_changes_between_members_as_percent_of_their_mean_size": 14.3}, "r²SCAN+rVV10 against rev-vdW-DF2": {"on_each_member's_sign": {"agree": 3, "disagree": 0}, "on_each_pair's_order": {"agree": 3, "disagree": 0}, "mean_difference": 0.00333, "mean_absolute_difference_as_percent_of_the_mean_size": 1.4, "mean_absolute_difference_in_changes_between_members_as_percent_of_their_mean_size": 7.1}}}]}